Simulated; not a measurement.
{"formula": "BaPdF4", "space_group": "I4/mcm", "property": "quasiparticle band gap", "method": {"name": "G₀W₀ from r²SCAN, without phonons or spin–orbit coupling, but for the values that name the coupling", "program": "dft", "known_error": "In our tests on nine compounds of Fe, Co, Ni, Ru or Pt without moments, whose gaps are under 3 eV, G₀W₀ from r²SCAN missed the measured gap by 0.25 eV on average, and was usually too wide."}, "notes": ["For the gap with spin–orbit coupling, each band edge is moved as the coupling moves it in r²SCAN.", "Excitons absorb light below this gap: in our calculations on halides by 0.1 eV in a network with a narrow gap, as in PbI₂, and by 0.5 to 2.3 eV where the gap is wide or the complexes are separate, as in NaCl, LiF and Cs₂TiBr₆.", "The DFT code gives the quasiparticle levels, and our own scripts extrapolate them in plane waves and k-points and interpolate them onto a denser mesh of k-points.", "Coordinates of k are in the reciprocal axes of the conventional cell."], "caution": "Some of these results are doubtful; see the notes after them.", "structure": {"cell": {"a": 6.181, "c": 10.881}, "sites": [["Ba", "4a", 0, 0, 0.25], ["Pd", "4d", 0, 0.5, 0], ["F", "16l", 0.1611, 0.6611, 0.128]], "relaxed_in": "r²SCAN", "starting_structure": "a calculated one from the Materials Project"}, "values": {"band_gap_eV": 5.36, "gap_type": "direct, or nearly so", "valence_top_at": "zone-boundary point k = (0.5, 0.5, 0)", "conduction_bottom_at": "zone-boundary point k = (0.5, 0.5, 0)", "least_direct_gap_eV": 5.36, "numerical_error_eV": 0.06, "quasiparticle_weight_at_valence_top": 0.78, "quasiparticle_weight_at_conduction_bottom": 0.78, "gap_between_the_same_states_in_r²SCAN_eV": 1.89, "gap_between_the_same_states_with_bare_exchange_eV": 13.7, "band_gap_with_spin_orbit_eV": 5.31, "least_direct_gap_with_spin_orbit_eV": 5.31}, "ground_state": {"method": "r²SCAN", "program": "dft", "energy_above_hull_meV_per_atom": 0, "band_gap_eV": 1.89, "magnetic_order": "none"}, "notes_on_the_results": {"notes": ["Other k-points, in another valley or along a flat band, lie so near an edge in energy that whether the gap is direct is too close to tell. Taken at face value, the valence band is 0.02 eV lower at the zone-boundary point k = (0, 0, 1) than at the zone-boundary point k = (0.5, 0.5, 0).", "On 32 k-points, with the screening and the empty bands cut off at 100 eV, G₀W₀'s gap is an unconverged 5.20 eV. Extrapolating the mesh, from 16 and 32 points, changes that by −0.01 eV. Extrapolating the basis, by runs with harder PAW files and cutoffs of up to 260 eV on a coarser mesh, and by a remainder that is fitted to higher cutoffs in small cells, changes it by +0.16 eV. The numerical error is about ±0.06 eV, mostly from the basis.", "G₀W₀ more than doubles r²SCAN's gap, so it depends more than usual on that start. In our tests on 14 such crystals, a start from HSE06 gave 0.1 to 1.3 eV more, with a median of 0.45."]}, "run_times": {"this_property": ["G₀W₀@r²SCAN quasiparticle energies with their ground state, 5 runs (12 atoms): from 10 s (4 k-points, 528 bands, 100 eV screening cutoff) to 43 s (4 k-points, 1,056 bands, 165 eV screening cutoff) on 4 vCPUs (AMD EPYC), summing to 1.9 min.", "G₀W₀@r²SCAN quasiparticle energies with their ground state (12 atoms, 4 k-points, 2,034 bands, 260 eV screening cutoff): 20 s on 16 vCPUs (AMD EPYC).", "r²SCAN single point with band energies (12 atoms, 75 k-points, bands at 6 k-points): 10 s on 4 vCPUs (AMD EPYC).", "r²SCAN+SOC single point with band energies (12 atoms, 75 k-points, with a search for the band edges over many further k-points): 15 s on 16 vCPUs (AMD EPYC).", "Together these used 18 vCPU-minutes."]}}